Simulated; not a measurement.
{"formula": "TlGaTe2", "space_group": "I4/mcm", "property": "relaxed structure and ground state", "method": {"name": "revPBE+D3", "program": "dft", "in_general": "The crystal is relaxed with density functional theory in a plane-wave PAW code, using revPBE+D3, with spin. That is revPBE, a GGA functional, with the D3(BJ) correction for dispersion forces. DFT starts from a learned potential's guess (PET-MAD or PET-OMat) where that lies near the starting structure, and from the starting structure too where the guess goes far. A few collinear magnetic orders are tried wherever a moment survives, and the relaxation keeps the starting symmetry unless such an order lowers it. All this is at 0 K, for perfectly ordered crystals, without zero-point energy, spin–orbit coupling or a Hubbard U.", "caveats": ["Spin–orbit coupling, which is left out, may narrow or close this gap. In our tests on 202 insulators with thallium, pooled over methods from PBE and r²SCAN to hybrids and G₀W₀, it took 0.15 eV off the gap in the median, and up to 1.0."]}, "structure": {"cell": {"a": 8.319, "c": 6.789}, "sites": [["Tl", "4a", 0, 0, 0.25], ["Ga", "4b", 0, 0.5, 0.25], ["Te", "8h", 0.1746, 0.6746, 0]], "relaxed_in": "revPBE+D3", "starting_structure": "a measured one from the Crystallography Open Database", "before_relaxation": {"space_group": "I4/mcm", "cell": {"a": 8.429, "c": 6.865}, "sites": [["Tl", "4a", 0, 0, 0.25], ["Ga", "4b", 0, 0.5, 0.25], ["Te", "8h", 0.17, 0.67, 0]]}}, "values": {"volume_Å3_per_atom": 29.37, "density_g_per_cm3": 7.48, "formation_energy_eV_per_atom": -0.346, "band_gap_eV": 0.1, "least_direct_gap_eV": 0.29, "magnetic_order": "none"}, "measured": ["Measured at an unlisted temperature: a = 8.429 Å and c = 6.865 Å (Müller et al., Zeitschrift für anorganische und allgemeine Chemie 398, 207, 1973; COD 1527851). The relaxed volume is 3.7% smaller. In the measured cell, the relaxed fractional coordinates put every atom within 0.06 Å of its measured place."], "notes_on_the_results": {"notes": ["Relaxed TlGaTe₂: space group I4/mcm, 8 atoms in the primitive cell, 29.37 Å³ per atom, 7.48 g/cm³", "Neighbours: Tl has 2 Tl at 3.39 Å and 8 Te at 3.51 Å. Ga has 4 Te at 2.67 Å [GaTe₄ tetrahedron, angles 101 to 114°]. Te has 2 Ga at 2.67 Å (79° apart) and 4 Tl at 3.51 Å. The shortest Ga–Ga distance is 3.39 Å.", "Formation energy: −0.346 eV per atom, from hcp Tl (space group P6_3/mmc), α-Ga (space group Cmce) and trigonal Te (space group P3_121).", "Magnetism: no moments survive from a start with parallel spins.", "Band gap (revPBE+D3): 0.10 eV, indirect, from the zone-boundary point k = (1, 0, 0) to a point near k = (0.5, 0.5, 0.26). The least direct gap is 0.29 eV, at a point near k = (1, 0, 0.15). Spin–orbit coupling, which is left out, may narrow or close this gap. In our tests on 202 insulators with thallium, pooled over methods from PBE and r²SCAN to hybrids and G₀W₀, it took 0.15 eV off the gap in the median, and up to 1.0. Here k is in the reciprocal axes of the conventional cell."]}, "run_times": {"this_calculation": ["revPBE+D3 single point, 3 runs (8 atoms): from 3 s (45 k-points, light settings) to 5 s (32 k-points, spin-polarised) on 4 vCPUs (AMD EPYC), summing to 12 s.", "revPBE+D3 relaxation, 2 runs (8 atoms): 8 s (192 k-points, 4 steps) and 10 s (96 k-points, 7 steps) on 4 vCPUs (AMD EPYC).", "revPBE+D3 single point with band energies, 5 runs (8 atoms, 96 k-points): from 4 s (bands at 15 k-points) to 7 s (bands at 60 k-points) on 4 vCPUs (AMD EPYC), summing to 26 s.", "s-dftd3, D3 dispersion energies at several volumes (8 atoms): 1 s on 4 vCPUs (AMD EPYC).", "Together these used 3.8 vCPU-minutes."]}}